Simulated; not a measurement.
{"formula": "Bi3MnS6", "space_group": "P2_1/m", "property": "magnetic ordering temperature, exchange couplings and magnons", "method": {"name": "r²SCAN fit to collinear orders' energies, with a classical Monte Carlo", "program": "The DFT code and UppASD 6.0.2", "known_error": "On insulators in our tests, it came within a quarter of the measured ordering temperature for 8 of 17, and was mostly too high."}, "notes": ["The couplings are from the energies of collinear orders, with the relaxed crystal held. 12 runs were made, in cells of up to 40 atoms. The k-meshes have 24 to 42 points.", "The Curie–Weiss temperature is much rougher than an ordering temperature, and can have the wrong sign where couplings compete.", "A coupling's neighbours are the number of such pairs that an atom of its first site has, on average.", "The model lacks the coupling between spins two steps apart along a row of neighbours that repeats every 3.94 Å. Where other fits of ours had such a coupling, it made 23 of 149 otherwise stable orders unstable, so a spiral isn't ruled out for the crystal.", "With the same couplings, quantum spins S would have mean-field and Curie–Weiss temperatures (S + 1)/S times as large as these classical ones.", "For Cr, Mn, Fe and Ni, r²SCAN's couplings are about 1.2 to 2.2 times too strong (judging by Alaei et al., arXiv:2504.15764). Classical spins order too low, which partly hides that in the temperature.", "The values leave out spin–orbit coupling.", "The remaining notes are on the crystal's structure and ground state.", "r²SCAN can choose the wrong magnetic order, or give one to a crystal that really has none."], "caution": "Some of these results are doubtful; see the notes after them.", "values": {"neel_temperature_K": null, "mean_field_temperature_K": 225, "curie_weiss_temperature_K": 23, "model_keeps_the_order": true, "magnon_bandwidth_meV": 45, "fastest_magnon_speed_km_per_s": 9.5, "mean_spins_with_what_they_induce_μB": {"Mn": 4.0}, "chief_couplings": [{"pair": "Mn–Mn", "distance_Å": 3.61, "neighbours": 2, "spins": "opposed", "J_meV": -13.1}, {"pair": "Mn–Mn", "distance_Å": 3.94, "neighbours": 2, "spins": "parallel", "J_meV": 16.1}]}, "structure": {"cell": {"a": 9.739, "b": 3.939, "c": 13.117, "beta": 100.57}, "sites": [["Bi", "2e", 0.1162, 0.25, 0.1189], ["Bi", "2e", 0.3745, 0.25, 0.8719], ["Bi", "2e", 0.654, 0.25, 0.4273], ["Mn", "2e", 0.0228, 0.25, 0.617], ["S", "2e", 0.1266, 0.25, 0.472], ["S", "2e", 0.4388, 0.25, 0.0938], ["S", "2e", 0.488, 0.25, 0.6798], ["S", "2e", 0.8242, 0.25, 0.3012], ["S", "2e", 0.8488, 0.25, 0.0406], ["S", "2e", 0.8823, 0.25, 0.7407]], "relaxed_in": "r²SCAN", "starting_structure": "a calculated one from the Alexandria database"}, "ground_state": {"method": "r²SCAN", "program": "dft", "energy_above_hull_meV_per_atom": 62, "magnetic_order": "antiferromagnetic"}, "notes_on_the_results": {"notes": ["They are fitted to E = −Σ J e·e over pairs of unit vectors, so a positive J favours parallel spins. There are 4 couplings, out to 10.3 Å, which take in those of longer bonds. Of the couplings, 2 are too small to tell from none, and taken as none. The fit has no separate term for one bond within that reach, at 6.64 Å, so its coupling is either missing or taken in by others. The fit misses the energies by 0.36 meV per spin, where those energies span 46 meV per spin.", "All of one atom's couplings add up to: Mn +58.3 meV. In such a sum each counts as positive where it favours this order. In the model, parallel spins lie 26 meV per spin above this order, with the structure held.", "In the model this order is stable against every small turn, so no spiral, canting or other order lies lower.", "In a classical Monte Carlo (UppASD) it orders at 9.2 K, against 225 K in mean field. Its couplings of over a twentieth of the strongest join the spins only into chains. The Monte Carlo's figure then rests on what little holds the order together, and on the shape of the sample that was simulated, so it isn't given as a value. Whether and where the real crystal orders would also depend on quantum fluctuations and on the anisotropy, which is left out.", "The magnons are from linear spin-wave theory without anisotropy. The long waves' speed in the slowest direction couldn't be settled.", "The remaining notes are on the crystal's structure and ground state.", "Without a U, the gap in r²SCAN of a compound with moments on an open d shell can be several times too narrow."]}, "run_times": {"this_property": ["r²SCAN single point, 12 runs (spin-polarised): from 12 s (20 atoms, 42 k-points) to 26 s (40 atoms, 24 k-points) on 16 vCPUs (AMD EPYC), summing to 4.0 min.", "UppASD, classical Heisenberg Monte Carlo temperature scan with the model's ground state and spin waves (2 spins and 4 couplings per cell, supercells of some thousands of spins): 16 s on 16 vCPUs (Intel Xeon).", "Together these used 68 vCPU-minutes."]}}